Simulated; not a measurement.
{"formula": "C4H16Fe3N4Se4", "space_group": "C2/c", "property": "relaxed structure and formation energy", "method": {"name": "r²SCAN+rVV10", "program": "dft", "known_error": "On molecular and organic crystals with hydrogen in our tests, none with a Hubbard U, it put 14 formation energies 0.1 eV per atom below their measured enthalpies, and made volumes 5% too small, on average. Its competing phases and elements may have used any of our builds. Put on one zero, their energies agreed within 0.13 meV per atom in nine of ten, but about one magnetic run in fifty ended in another state."}, "notes": ["The hull is built from a list of measured and predicted phases of these elements, in the same method. Most of those were relaxed by a learned potential and then loosely by DFT, which in a few left the potential's cell as it was.", "In our tests the cohesive energies of 22 transition metals missed by 0.4 eV per atom on average, and a compound carries its elements' errors in proportion.", "The formation energy leaves out zero-point energy, which matters with so much hydrogen, and in our tests those of compounds rich in N–H bonds lay 0.06 to 0.19 eV per atom below their measured enthalpies.", "An organic compound can lie far above the hull and still keep, since its bonds change only over high barriers.", "The groups are judged by their atoms' distances, and leave out bonds to metals.", "A label such as N1 counts that element's sites, in the structure's order.", "Its gap is called direct or indirect in the zone of the magnetic cell, which is twice as large as the crystal's primitive cell and folds its bands.", "Without a U, the gap in r²SCAN+rVV10 of a compound with moments on an open d shell can be several times too narrow.", "r²SCAN+rVV10 can choose the wrong magnetic order, or give one to a crystal that really has none."], "structure": {"cell": {"a": 16.999, "b": 7.831, "c": 11.657, "beta": 121.47}, "sites": [["N", "8f", 0.1478, 0.0543, 0.953], ["N", "8f", 0.2428, 0.1332, 0.8235], ["H", "8f", 0.0677, 0.0751, 0.7437], ["H", "8f", 0.0812, 0.1386, 0.3024], ["H", "8f", 0.0933, 0.1032, 0.9567], ["H", "8f", 0.1748, 0.0864, 0.2014], ["H", "8f", 0.1734, 0.043, 0.5208], ["H", "8f", 0.2018, 0.2091, 0.7427], ["H", "8f", 0.1951, 0.378, 0.1694], ["H", "8f", 0.2485, 0.1231, 0.3769], ["Fe", "4c", 0.25, 0.25, 0], ["Fe", "8f", 0.0016, 0.4863, 0.6242], ["C", "8f", 0.116, 0.016, 0.3182], ["C", "8f", 0.1981, 0.035, 0.3014], ["Se", "8f", 0.0128, 0.2633, 0.498], ["Se", "8f", 0.1288, 0.4825, 0.8473]], "relaxed_in": "r²SCAN+rVV10", "before_relaxation": {"source": "a measured one from the Crystallography Open Database", "space_group": "C2/c", "cell": {"a": 17.205, "b": 7.909, "c": 11.614, "beta": 121.07}, "sites": [["N", "8f", 0.1495, 0.0547, 0.957], ["N", "8f", 0.2414, 0.1355, 0.8217], ["H", "8f", 0.078, 0.059, 0.748], ["H", "8f", 0.085, 0.125, 0.304], ["H", "8f", 0.1, 0.106, 0.955], ["H", "8f", 0.172, 0.086, 0.205], ["H", "8f", 0.178, 0.027, 0.527], ["H", "8f", 0.201, 0.191, 0.74], ["H", "8f", 0.202, 0.379, 0.17], ["H", "8f", 0.248, 0.102, 0.379], ["Fe", "4c", 0.25, 0.25, 0], ["Fe", "8f", 0.0006, 0.4889, 0.6237], ["C", "8f", 0.1172, 0.0145, 0.3202], ["C", "8f", 0.1979, 0.0338, 0.303], ["Se", "8f", 0.011, 0.2649, 0.4991], ["Se", "8f", 0.1273, 0.4886, 0.8467]]}}, "values": {"formation_energy_eV_per_atom": -0.276, "energy_above_hull_meV_per_atom": 52, "cohesive_energy_eV_per_atom": 3.92, "band_gap_eV": 0.67, "gap_is_direct": true, "least_direct_gap_eV": 0.67, "density_g_per_cm3": 3.03, "volume_Å3_per_atom": 10.67, "magnetic_order": "antiferromagnetic", "kind_of_order_is_decided_in_this_method": true, "net_moment_μB_per_formula_unit": 0.0, "covalent_groups_of_non_metals_per_formula_unit": {"C2H8N2": 2}, "dimensions_of_bonding": 3, "is_polar": false, "nearest_neighbours_Å": {"N–H": 1.02, "H–C": 1.09, "N–Fe": 2.16, "Fe–Se": 2.35}, "neighbours": {"N1 and N2": "2 H at 1.02 Å (106 to 108° apart), 1 C at 1.47 to 1.48 Å and 1 Fe at 2.16 to 2.20 Å (C–N–Fe 108 to 109°)", "H1, H2, H4 and H8": "1 C at 1.09 Å", "H3": "1 N at 1.02 Å, facing 1 Se at 2.47 Å (N–H···Se 168°)", "H5, H6 and H7": "1 N at 1.02 Å, facing 1 Se at 3.01 to 3.12 Å (N–H···Se 110 to 146°)", "Fe1": "4 N (2 at 2.16 and 2 at 2.20 Å) and 2 Se at 2.63 Å [FeN₄Se₂ octahedron, angles 80 to 100°]", "Fe2": "4 Se (1 at 2.35, 2 at 2.36 and 1 at 2.41 Å) and 2 Fe at 2.88 and 2.96 Å [FeSe₄ tetrahedron, angles 103 to 117°]", "C1 and C2": "2 H at 1.09 Å (109° apart), 1 N at 1.47 to 1.48 Å and 1 C at 1.51 Å (N–C–C 108 to 109°)", "Se1": "2 Fe at 2.35 and 2.36 Å (75° apart)", "Se2": "3 Fe (1 at 2.36, 1 at 2.41 and 1 at 2.63 Å)"}, "lowest_mixture_of_other_formulas": [{"formula": "NH3", "space_group": "P2_13", "share_of_atoms": 0.387, "formation_energy_eV_per_atom": -0.365, "structure_is_from": "the Materials Project"}, {"formula": "NH4FeSe2", "space_group": "C2/m", "share_of_atoms": 0.258, "formation_energy_eV_per_atom": -0.411, "structure_is_from": "our own calculations"}, {"formula": "FeSe", "space_group": "P4/nmm", "share_of_atoms": 0.129, "formation_energy_eV_per_atom": -0.382, "structure_is_from": "the Materials Project"}, {"formula": "CH4", "space_group": "I-43m", "share_of_atoms": 0.121, "formation_energy_eV_per_atom": -0.258, "structure_is_from": "the Materials Project"}, {"formula": "C", "share_of_atoms": 0.105}], "energy_above_that_mixture_meV_per_atom": 52}, "measured": ["Measured at 90 K: a = 17.205 Å, b = 7.909 Å, c = 11.614 Å and β = 121.07° (Pak et al., Journal of the American Chemical Society, 2013; COD 4121388). The relaxed volume is 2.2% smaller. In the measured cell, the relaxed fractional coordinates put every atom but H within 0.06 Å of its measured place, and every H within 0.21 Å. A measured place of H is often rough, above all where it was found with X-rays, which hardly see H and put it too near the atom that it is bonded to.", "Measured: volume 10.92 Å³/atom (90 K, diffraction)."], "notes_on_the_results": {"notes": ["DFT reaches this structure both by itself and after a learned potential has taken the relaxation's first steps. No distortion of lower symmetry was looked for, except any that an order of spins or orbitals brings, so the crystal may be unstable against one.", "Through its 4 N and 2 Se, Fe1 shares corners with 4 Fe (Fe–Se–Fe 112 to 134°). Through its 4 Se, Fe2 shares edges with 2 Fe, and corners with 2 Fe (Fe–Se–Fe 112 to 134°). That count leaves out C.", "The formation energy is relative to N₂ molecules, H₂ molecules, ferromagnetic bcc Fe, graphite and trigonal Se.", "No other structure of this formula was found to lie lower."]}, "run_times": {"relaxation_and_ground_state": ["The learned potential PET-OMat, first guess at the structure, which DFT may not use (62 atoms): 13 s on 4 vCPUs (Intel Xeon).", "r²SCAN+rVV10 single point, 61 runs: from 12 s (62 atoms, 30 k-points, light settings) to 6.0 min (62 atoms, 72 k-points, spin-polarised, light settings) on 16 vCPUs (AMD EPYC), summing to 75 min.", "r²SCAN+rVV10 relaxation, 20 runs (spin-polarised): from 50 s (62 atoms, 60 k-points, 2 steps) to 4.2 min (62 atoms, 30 k-points, 8 steps) on 16 vCPUs (AMD EPYC), summing to 44 min.", "r²SCAN+rVV10 single point, 4 runs (62 atoms, spin-polarised): from 59 s (30 k-points, light settings) to 4.0 min (96 k-points) on 16 vCPUs (AMD EPYC), summing to 9.3 min.", "r²SCAN+rVV10 relaxation (62 atoms, 30 k-points, spin-polarised, 10 steps): 31 min on 16 vCPUs (AMD EPYC).", "r²SCAN+rVV10 single point with band energies, 2 runs (124 atoms, 36 k-points, spin-polarised): 2.6 min (bands at 18 k-points) and 4.2 min (bands at 55 k-points) on 16 vCPUs (AMD EPYC).", "Together these used 44 vCPU-hours."]}}